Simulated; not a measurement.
{"material": "amorphous SiO₂/largely crystalline HfO₂ with an oxide layer of 50% Ga and 50% Tc", "family": "dipole layers between amorphous silica and largely crystalline hafnia", "design": {"dopant": "Ga", "codopant": "Tc", "share": 50}, "added_cations_1e14_per_cm2": {"Ga": 3.63, "Tc": 3.63}, "method": "Learned potentials made this structure. NEP89 quenched the two films, and PET-MAD relaxed them, and then, with every mass set to 25 u, melted the middle of the stack at 5000 K, held it at 3200 K for 4.5 ps, cooled it to 1400 K in 9 ps and then to 100 K, and relaxed it. r²SCAN at 500 eV (PAW, Γ point, dipole correction) then relaxed it for up to 12 steps, towards 0.12 eV/Å. Atoms tagged 0 stayed where the potentials put them, and those tagged 2 moved as one body. The undoped stacks' and crystalline oxides' values were calculated beforehand in the DFT code, with the same PAW files. A threshold shift is the vacuum step of a blank, which is the same stack with a layer of HfO₂, less this stack's. In trials with Tc alone, no chain of bonds joined the silica to the hafnia in 8 of 11 cells. The shift of such a cell is that of two separate faces with the oxide between them, and not of a bonded gate stack.", "check_against_measurements": "This method missed its check: for six elements, differences between mean shifts were 0.32 V off, where 0.25 was allowed and predicting no change gives 0.44. That supports a large change's direction, and not its size. The other quantities are unchecked. No measured shift was compared for Ga. No measured shift was compared for Tc.", "limits": "There is no silicon channel, gate metal or fixed charge, and the layer was put at the interface by hand. The potentials have no explicit long-range electrostatics. PET-MAD's energies favour large dipoles more than r²SCAN's do, so it probably exaggerates differences between layers. The slab's free faces can set its gap. The melt's height is fixed by an assumed volume for each oxide, which the added thickness mostly repeats.", "note": "This is one small glass. Its step scatters from glass to glass by 0.6 to 1.2 V, depending on the layer, so only the mean of many is a prediction. A state's shares are as the DFT code divides it among the atoms, and another division would give other shares.", "zero_of_the_shifts": "The blank only adds HfO₂ to HfO₂, which should shift nothing, yet its vacuum step lies 0.26 ± 0.05 V from that of the stack with no layer, for an unknown cause. So the zero of these shifts is unsure by about that much, and those from the blank were mostly more negative than the measured ones. This layer's mean shift is negative from the blank and positive from the stack with no layer, so the calculation doesn't show which way it moves a threshold.", "threshold_shift_of_all_cells_V": {"mean": -0.066, "standard_error": 0.079, "cells": 108, "mean_from_the_stack_with_no_layer": 0.228}, "r2SCAN": {"vacuum_step_hafnia_less_silica_eV": -0.04, "slab_gap_eV": 1.289, "highest_filled_state_shares": {"Si": 0.0, "O": 0.95, "Hf": 0.05, "Ga": 0.0, "Tc": 0.0}, "lowest_empty_state_shares": {"Si": 0.0, "O": 0.49, "Hf": 0.03, "Ga": 0.0, "Tc": 0.48}, "threshold_shift_V": -1.935, "largest_force_left_eV_per_angstrom": 0.238, "dopants": {"Ga": {"effective_coordination_number": 3.97, "oxygen_bond_angstrom": 1.868, "share_of_its_oxygens_on_Si": 0.12, "share_of_its_oxygens_on_Hf": 0.81}, "Tc": {"effective_coordination_number": 3.87, "oxygen_bond_angstrom": 1.72, "share_of_its_oxygens_on_Si": 0.0, "share_of_its_oxygens_on_Hf": 0.38}}, "Si_O_Si_bridges": 47, "oxygens_on_one_Si": 2, "O_O_bonds": 0}, "structure_from_the_learned_potentials": {"cell_angstrom": [10.5, 10.5, 31.0], "elements": "Si Si O O O Si O Si Si O O Si O O Si O O O O O O Si O O Si Si Si Si O O O Si O O O O Si O Si O O O O O Si O O O Si O O Si O Si O O Si O O O Si O Si O O O O O Si O Si O O O O Hf O Hf O Hf O O Hf O Hf Hf O O Hf O O O Hf O Hf O Hf O O O Hf O Hf O Hf Hf O Hf O O O O O O O O O O O O Hf O O O O Hf Hf O O Hf O O O Hf Hf Hf O Hf O O Hf O O O Ga O O O O O O O O Tc O O O O Tc Ga Ga O O Ga Tc O O O O Tc O O", "tags": "0110110001000111101101101011110110011101111111001001001110100000110001002121111122221222211212122111112211122121112121212212121212222122211122111111111111111111111111111111", "positions_angstrom": [[5.265, 9.789, 6.49], [7.526, 5.799, 9.489], [1.36, 5.8, 14.011], [4.364, 3.748, 6.895], [8.638, 5.411, 10.622], [1.222, 4.565, 12.95], [2.082, 4.79, 7.546], [4.171, 7.804, 8.504], [0.012, 1.104, 7.217], [3.473, 9.711, 12.215], [4.382, 6.175, 8.223], [0.307, 8.926, 6.226], [2.952, 1.602, 7.7], [9.279, 1.433, 13.26], [9.44, 8.364, 11.629], [7.994, 3.673, 13.441], [6.602, 5.633, 12.5], [5.263, 8.869, 7.868], [9.586, 3.113, 11.29], [9.677, 9.932, 11.82], [6.665, 4.502, 9.016], [3.864, 8.232, 11.703], [1.782, 2.927, 9.449], [0.81, 10.486, 6.329], [10.394, 0.316, 12.959], [8.231, 9.89, 6.463], [1.417, 7.338, 13.406], [6.653, 7.097, 11.848], [2.685, 3.98, 12.789], [1.327, 0.853, 12.361], [0.596, 0.721, 8.715], [6.666, 4.032, 12.611], [0.147, 3.591, 13.626], [3.448, 6.298, 5.854], [4.139, 8.991, 5.564], [8.009, 7.888, 12.23], [2.804, 0.59, 11.76], [6.752, 3.176, 11.199], [2.056, 1.378, 9.033], [2.752, 7.334, 12.483], [9.446, 8.119, 10.036], [1.468, 7.959, 14.928], [6.567, 6.883, 10.228], [5.248, 3.605, 13.267], [9.98, 4.514, 10.584], [3.818, 1.759, 12.156], [1.498, 8.148, 5.435], [10.365, 4.466, 9.022], [9.339, 2.964, 12.899], [6.758, 9.815, 5.804], [2.825, 8.132, 7.645], [5.77, 3.485, 9.929], [8.307, 6.558, 8.315], [2.994, 7.885, 6.038], [3.877, 8.046, 10.087], [2.776, 0.502, 10.143], [4.031, 3.347, 12.223], [8.932, 0.849, 6.854], [0.184, 7.691, 12.441], [9.318, 9.075, 5.536], [3.603, 5.219, 7.115], [0.397, 2.699, 7.107], [4.455, 2.186, 7.502], [5.073, 0.924, 6.665], [4.42, 3.971, 10.744], [0.676, 5.115, 11.516], [5.297, 2.321, 8.901], [10.45, 8.149, 7.644], [1.056, 3.74, 8.215], [5.338, 7.919, 12.274], [9.045, 8.014, 8.474], [8.076, 9.159, 7.896], [2.049, 5.577, 25.506], [3.998, 8.234, 20.61], [9.045, 5.577, 25.502], [7.202, 4.221, 20.98], [4.613, 9.13, 17.619], [3.814, 10.323, 21.223], [3.06, 10.136, 15.479], [9.674, 8.567, 18.471], [9.038, 2.767, 25.562], [2.044, 0.326, 25.512], [0.296, 1.618, 25.14], [0.3, 0.365, 23.556], [4.356, 5.37, 18.311], [9.051, 9.456, 24.042], [9.05, 0.328, 25.513], [0.295, 3.091, 23.753], [3.797, 6.866, 25.138], [2.881, 6.938, 18.032], [0.194, 6.983, 17.408], [5.546, 8.016, 25.565], [4.587, 6.573, 21.693], [5.542, 0.326, 25.498], [1.176, 0.919, 18.624], [7.305, 0.359, 23.556], [2.048, 4.204, 24.034], [9.0, 4.189, 21.897], [3.739, 5.642, 20.253], [9.39, 1.598, 21.437], [0.08, 3.176, 20.942], [5.254, 4.364, 21.916], [9.042, 4.202, 24.036], [7.283, 5.613, 23.556], [3.57, 3.552, 20.834], [7.403, 0.137, 21.211], [5.895, 6.577, 18.246], [5.54, 4.206, 24.038], [2.049, 2.769, 25.562], [2.028, 9.72, 21.958], [2.047, 8.019, 25.564], [5.797, 9.493, 15.142], [4.559, 1.798, 17.876], [0.888, 7.958, 19.891], [7.301, 8.337, 23.753], [10.162, 10.305, 19.49], [5.542, 5.574, 25.516], [6.915, 2.152, 20.753], [3.785, 0.357, 23.55], [1.904, 3.889, 21.87], [5.548, 9.448, 24.035], [5.539, 2.767, 25.562], [2.701, 10.158, 19.313], [3.798, 8.333, 23.745], [0.658, 9.731, 17.342], [3.792, 1.617, 25.132], [9.742, 5.03, 18.312], [3.794, 3.081, 23.737], [4.181, 1.702, 20.784], [7.296, 6.866, 25.14], [0.3, 8.337, 23.743], [0.301, 5.614, 23.551], [7.289, 3.087, 23.743], [0.188, 0.075, 21.468], [0.3, 6.87, 25.134], [2.048, 9.455, 24.036], [3.801, 5.61, 23.554], [1.793, 6.342, 16.38], [5.677, 9.758, 21.925], [1.764, 1.752, 16.949], [7.292, 1.62, 25.134], [9.052, 8.017, 25.565], [5.498, 3.777, 19.336], [8.186, 4.326, 19.317], [7.099, 7.32, 19.45], [3.895, 7.441, 15.55], [6.643, 6.836, 15.15], [0.756, 4.637, 16.838], [2.053, 6.883, 22.056], [8.385, 5.351, 16.714], [8.344, 8.346, 16.824], [7.821, 9.04, 19.619], [9.266, 6.891, 14.597], [0.577, 6.709, 21.21], [7.211, 2.009, 17.919], [1.381, 1.553, 20.625], [9.585, 7.102, 21.818], [0.43, 5.27, 20.138], [5.882, 1.9, 18.925], [1.241, 9.728, 15.641], [2.768, 8.319, 19.216], [8.988, 9.587, 21.953], [8.879, 6.786, 19.099], [2.132, 3.466, 17.272], [4.394, 9.046, 15.939], [5.921, 0.242, 19.558], [3.322, 4.83, 16.606], [0.114, 10.117, 14.355], [6.448, 6.414, 20.952], [8.158, 6.865, 15.854], [0.044, 3.009, 18.934], [2.89, 3.71, 18.953]]}, "structure_after_r2SCAN": {"cell_angstrom": [10.5, 10.5, 31.0], "elements": "Si Si O O O Si O Si Si O O Si O O Si O O O O O O Si O O Si Si Si Si O O O Si O O O O Si O Si O O O O O Si O O O Si O O Si O Si O O Si O O O Si O Si O O O O O Si O Si O O O O Hf O Hf O Hf O O Hf O Hf Hf O O Hf O O O Hf O Hf O Hf O O O Hf O Hf O Hf Hf O Hf O O O O O O O O O O O O Hf O O O O Hf Hf O O Hf O O O Hf Hf Hf O Hf O O Hf O O O Ga O O O O O O O O Tc O O O O Tc Ga Ga O O Ga Tc O O O O Tc O O", "tags": "0110110001000111101101101011110110011101111111001001001110100000110001002121111122221222211212122111112211122121112121212212121212222122211122111111111111111111111111111111", "positions_angstrom": [[5.265, 9.789, 6.49], [7.53, 5.797, 9.488], [1.428, 5.703, 13.967], [4.364, 3.748, 6.895], [8.634, 5.389, 10.615], [1.219, 4.485, 12.902], [2.082, 4.79, 7.546], [4.171, 7.804, 8.504], [0.012, 1.104, 7.217], [3.466, 9.691, 12.193], [4.382, 6.175, 8.223], [0.307, 8.926, 6.226], [2.952, 1.602, 7.7], [9.372, 1.342, 13.26], [9.475, 8.341, 11.635], [7.974, 3.551, 13.427], [6.694, 5.62, 12.466], [5.263, 8.869, 7.868], [9.558, 3.067, 11.274], [9.832, 9.892, 11.778], [6.665, 4.502, 9.016], [3.85, 8.201, 11.699], [1.781, 2.925, 9.449], [0.81, 10.486, 6.329], [10.555, 0.307, 12.891], [8.231, 9.89, 6.463], [1.423, 7.291, 13.437], [6.67, 7.1, 11.838], [2.652, 3.839, 12.718], [1.402, 0.974, 12.225], [0.596, 0.721, 8.715], [6.678, 4.02, 12.601], [0.131, 3.544, 13.6], [3.448, 6.298, 5.854], [4.139, 8.991, 5.564], [8.0, 7.947, 12.207], [2.884, 0.595, 11.702], [6.736, 3.157, 11.19], [2.056, 1.378, 9.033], [2.717, 7.308, 12.44], [9.458, 8.089, 10.036], [1.553, 7.837, 14.96], [6.573, 6.887, 10.22], [5.239, 3.654, 13.247], [9.958, 4.475, 10.578], [3.956, 1.719, 12.093], [1.498, 8.148, 5.435], [10.365, 4.466, 9.022], [9.338, 2.876, 12.886], [6.758, 9.815, 5.804], [2.825, 8.132, 7.645], [5.77, 3.487, 9.921], [8.307, 6.558, 8.315], [2.994, 7.885, 6.038], [3.886, 8.039, 10.081], [2.844, 0.496, 10.088], [4.056, 3.319, 12.191], [8.932, 0.849, 6.854], [0.144, 7.6, 12.5], [9.318, 9.075, 5.536], [3.603, 5.219, 7.115], [0.397, 2.699, 7.107], [4.455, 2.186, 7.502], [5.073, 0.924, 6.665], [4.419, 3.987, 10.723], [0.664, 5.066, 11.493], [5.297, 2.321, 8.901], [10.45, 8.149, 7.644], [1.056, 3.74, 8.215], [5.32, 7.863, 12.284], [9.045, 8.014, 8.474], [8.076, 9.159, 7.896], [2.127, 4.99, 25.347], [4.194, 7.702, 20.421], [9.122, 4.99, 25.343], [7.308, 3.714, 20.84], [4.784, 8.589, 17.506], [3.882, 9.776, 21.12], [3.406, 9.792, 15.347], [9.747, 8.085, 18.277], [9.116, 2.18, 25.403], [2.121, -0.261, 25.353], [0.374, 1.031, 24.981], [0.377, -0.222, 23.397], [4.468, 4.785, 18.125], [9.129, 8.869, 23.883], [9.127, -0.259, 25.354], [0.373, 2.504, 23.594], [3.874, 6.279, 24.979], [3.035, 6.465, 17.827], [0.28, 6.468, 17.222], [5.624, 7.429, 25.406], [4.668, 5.976, 21.501], [5.62, -0.261, 25.339], [1.221, 0.461, 18.515], [7.382, -0.228, 23.397], [2.125, 3.617, 23.876], [9.097, 3.619, 21.742], [3.816, 5.066, 20.048], [9.455, 1.011, 21.297], [0.158, 2.598, 20.813], [5.32, 3.809, 21.74], [9.12, 3.615, 23.877], [7.36, 5.026, 23.397], [3.671, 2.957, 20.628], [7.514, -0.319, 21.128], [5.98, 6.016, 18.096], [5.617, 3.619, 23.88], [2.127, 2.182, 25.404], [2.099, 9.1, 21.798], [2.124, 7.432, 25.405], [6.089, 9.021, 15.052], [4.762, 1.226, 17.692], [0.891, 7.47, 19.648], [7.379, 7.75, 23.594], [10.26, 9.794, 19.35], [5.62, 4.987, 25.358], [7.009, 1.671, 20.621], [3.862, -0.23, 23.392], [2.011, 3.29, 21.679], [5.625, 8.861, 23.876], [5.617, 2.18, 25.404], [2.833, 9.679, 19.146], [3.876, 7.746, 23.586], [0.697, 9.344, 17.2], [3.869, 1.03, 24.973], [9.846, 4.457, 18.122], [3.872, 2.494, 23.578], [4.319, 1.119, 20.604], [7.374, 6.279, 24.981], [0.377, 7.75, 23.584], [0.379, 5.027, 23.392], [7.367, 2.5, 23.584], [0.272, -0.526, 21.329], [0.377, 6.283, 24.975], [2.126, 8.868, 23.878], [3.879, 5.023, 23.395], [1.866, 5.904, 16.234], [5.764, 9.267, 21.772], [1.84, 1.145, 16.674], [7.37, 1.033, 24.975], [9.13, 7.429, 25.406], [5.617, 3.252, 19.161], [8.357, 3.755, 19.199], [7.231, 6.739, 19.277], [4.06, 7.087, 15.287], [6.616, 6.196, 15.13], [0.911, 4.117, 16.689], [2.085, 6.298, 21.781], [8.524, 4.754, 16.508], [8.42, 7.752, 16.591], [7.979, 8.443, 19.366], [9.18, 6.292, 14.316], [0.677, 6.206, 20.839], [7.406, 1.576, 17.758], [1.469, 0.974, 20.537], [9.742, 6.494, 21.617], [0.577, 4.672, 19.911], [6.072, 1.379, 18.749], [1.492, 9.745, 15.63], [3.412, 7.982, 18.769], [9.054, 9.0, 21.78], [9.012, 6.213, 18.903], [2.289, 2.897, 16.991], [4.642, 8.616, 15.773], [6.232, -0.273, 19.368], [3.434, 4.338, 16.395], [0.483, 10.062, 14.203], [6.548, 5.851, 20.777], [8.197, 6.263, 15.674], [0.177, 2.368, 18.777], [3.01, 3.061, 18.708]]}, "run_times": ["melt and quench of 2 cells with the learned potential PET-MAD, 64 runs (172 atoms): 3,094 to 6,171 s each on 4 vCPUs (AMD EPYC, Intel Xeon).", "r²SCAN relaxation, 128 runs (172 atoms): 133 to 1,219 s each on 16 vCPUs (AMD EPYC, Intel Xeon).", "HSE06 single point, 4 runs (172 atoms): 680 to 1,584 s each on 16 vCPUs (AMD EPYC, Intel Xeon)."]}